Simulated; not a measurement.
{"formula": "Mg2Pd9Zn", "space_group": "P4/mmm", "property": "plasma frequency and Fermi velocity", "method": {"name": "r²SCAN", "program": "The DFT code and BoltzTraP2 26.3.1", "known_error": "In our tests on 28 metals, its plasma frequencies missed the measured ones by 13% in the median and were mostly too high, most of all in the magnets Fe and FeSn, at 1.7 and 2.6 times the measured."}, "notes": ["BoltzTraP2 interpolated the bands from 13536 irreducible k-points. The sums over the Fermi surface are at 300 K, without spin–orbit coupling. The plasma frequency is Drude's, unscreened. All electrons are taken to have one mean free path λ, which isn't calculated. Correlations that make electrons heavier are left out."], "values": {"plasma_frequency_eV": 5.14, "rms_fermi_velocity_1e5_m_per_s": 3.99, "resistivity_times_mean_free_path_1e-16_ohm_m2": 9.24, "lowest_plasma_frequency_eV": 4.83, "highest_plasma_frequency_eV": 5.29, "resistivity_times_mean_free_path_along_best_axis_1e-16_ohm_m2": 8.93, "resistivity_times_mean_free_path_along_worst_axis_1e-16_ohm_m2": 9.95}, "structure": {"cell": {"a": 3.91, "c": 11.747}, "sites": [["Mg", "2g", 0, 0, 0.3306], ["Pd", "1c", 0.5, 0.5, 0], ["Pd", "2e", 0, 0.5, 0.5], ["Pd", "2h", 0.5, 0.5, 0.3318], ["Pd", "4i", 0, 0.5, 0.1621], ["Zn", "1a", 0, 0, 0]], "relaxed_in": "r²SCAN", "starting_structure": "a calculated one from the Alexandria database"}, "ground_state": {"method": "r²SCAN", "program": "dft", "energy_above_hull_meV_per_atom": 27, "magnetic_order": "none"}, "notes_on_the_results": {"notes": ["The plasma frequency is 5.29 eV in the ab plane and 4.83 along c, with a root mean square of 5.14. On their own k-mesh, these sums have 0.95 states per eV and atom at the Fermi level.", "The resistivity times λ is 8.93 × 10⁻¹⁶ Ω m² in the ab plane and 9.95 along c, with a harmonic mean of 9.24."]}, "run_times": {"this_property": ["r²SCAN single point with band energies (12 atoms, 256 k-points, bands at 56 k-points): 20 s on 4 vCPUs (AMD EPYC).", "r²SCAN single point with band energies, 36 runs (12 atoms, 256 k-points): from 12 s (bands at 126 k-points) to 33 s (bands at 797 k-points) on 16 vCPUs (AMD EPYC), summing to 14 min.", "BoltzTraP2, band interpolation and Boltzmann transport, 5 runs (12 atoms, 12 bands): from 12 s (56 irreducible k-points) to 49 s (1,836 irreducible k-points) on 4 vCPUs (AMD EPYC), summing to 1.9 min.", "BoltzTraP2, band interpolation and Boltzmann transport, 2 runs (12 atoms, 12 bands): 2.1 min (5,066 irreducible k-points) and 16 min (13,536 irreducible k-points) on 32 vCPUs (Intel Xeon).", "Together these used 14 vCPU-hours."]}}